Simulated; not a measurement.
{"material": "rutile TiO₂, as a (111) film strained 25% of the way to the lattice of MoO₂", "wanted": "its permittivity, soft modes and gap, as a capacitor's dielectric", "series": ["rutile TiO₂, as a (hkl) film strained 25% of the way to the lattice of MoO₂: the film's plane changes", "rutile TiO₂, as a (111) film strained 25% of the way to the lattice of an electrode: the electrode changes", "rutile TiO₂, as a (111) film strained towards the lattice of MoO₂: the share of the misfit changes"], "method": "Plane-wave PAW DFT in VASP 6.6.1 (a patched build, r10), at 0 K and without spin, in a neutral periodic cell, Ti₈O₁₆. It has a cutoff of 600 eV, mostly the GW potentials, a correction for Pulay stress, and 16 k-points, moved a quarter of a step off Γ. The learned potential PET-MAD searched for distortions from 33 shaken starts, and PBEsol relaxed its lowest minimum. Each functional relaxed the atoms and the lattice itself, and went on downhill wherever a vibration at Γ was unstable, alone or with a strain, whose stiffness was taken from the learned potential. So only distortions with this cell's period were tried. The film is a bulk cell with no surfaces, which can stretch and shear out of its plane. Its strain is counted from the stress-free cell's lattice in the same functional, made tetragonal at its own volume, and is positive in tension. The electrode gives only its lattice, which is relaxed in that functional without spin, in a cell that lets its Mo atoms pair. The misfit is between the two crystals' lattices, each averaged to its ideal phase's symmetry. Force constants are by central differences: along all 69 directions in PBEsol, and along the soft and polar ones (14 in r²SCAN+rVV10 and 15 in the LDA) in the others, with PBEsol's between the rest. Optical permittivities and Born charges are by perturbation theory, which VASP doesn't have for meta-GGAs. So each permittivity that is labelled r²SCAN+rVV10 has that functional's structure and forces, but PBEsol's optical part and Born charges on that structure. For fields of 1 MV/cm, the atoms are relaxed at fixed strain under the field's forces on their zero-field Born charges, with the symmetry that the field leaves. Gaps are on a finer mesh through Γ. A hybrid's is for the r²SCAN+rVV10 structure, as PBEsol's gap there plus the hybrid's change from it on a coarse mesh. The dielectric-dependent hybrid is PBE0 with its share of exact exchange set to 1 over PBEsol's mean optical permittivity there.", "definitions": "Permittivities are relative and at fixed strain, for one domain with classical ions at 0 K, and have no part from moving walls, hopping defects or carriers. a, b and c are the conventional axes of the ideal rutile structure, as this cell deforms them. Where it shears them, values along a, b and c are along the three perpendicular directions that lie nearest to them. A mean is a third of the trace. A numerical range is for every force constant being 0.1 eV/Å² stiffer or softer, and a permittivity is given as over a value where a direction that carries a dipole is too flat to resolve. The permittivity between two fields is the change in electric displacement over the change in field, each applied to the relaxed cell. An axis's soft mode is the lowest transverse vibration that gives at least a tenth of the ions' permittivity along it, or else the one that gives most. Where several give about a tenth, a slight change in the forces can change which that is. Even with no strain, a film's plane can split equal vibrations, and so their share. A negative frequency is an imaginary one. A polar distortion is one that allows a polarisation which the ions on their ideal sites wouldn't, and may be only a dopant's off-centring. Shifts are from the nearest ideal sites, less the anions' mean shift. Their polarisation has no part from the electrons, and includes that of the atoms that move around a dopant or vacancy, which isn't ferroelectricity. Space groups hold within 0.012 Å, and coordinations are Hoppe's effective ones. A cell's framework is the bonds of the cations on Ti's sites, up to 1.3 times each one's mean length. The cell counts as its phase while it keeps most of the ideal framework's bonds, gains few others, and keeps roughly its shape, so it may be tilted, distorted, or rebuilt around a dopant.", "known_errors": ["Against measurements, where the first method is judged by marks that were set beforehand. In these checks alone, a cell with any polar distortion counts as having a 1/ε of 0, since none of the measured crystals is ferroelectric.", "1/ε of rutile, anatase, SnO₂ and GeO₂ at room temperature, in r²SCAN+rVV10, PBEsol and the LDA: 7 values are off by a mean 27%, 31% and 21%, or with signs −23%, −31% and −19% (mark 20%). That misses.", "1/ε of rutile, titanates and BaZrO₃ under 50 K, in r²SCAN+rVV10, PBEsol and the LDA: 6 values are off by a mean 32%, 49% and 31%, or with signs −27%, −49% and −2.7% (mark 20%). That misses.", "1/ε between undoped oxides or their axes, in r²SCAN+rVV10, PBEsol and the LDA: 20 changes are off by 23%, 24% and 26% of their mean size (mark 50%); the sign is right in 20, 20 and 20 of 20 (mark 80%). That passes. Scored again afterwards, with each polar cell's own permittivity: 20 changes are off by 24%, 26% and 26% of their mean size; the sign is right in 20, 19 and 20 of 20.", "Anatase's soft mode under strain, with no measurement on strained rutile, in r²SCAN+rVV10, PBEsol and the LDA: 3 changes are off by 113%, 121% and 62% of their mean size (mark 50%); the sign is right in 3, 3 and 3 of 3 (mark 100%). That misses.", "SrTiO₃'s permittivity between ±1 MV/cm at room temperature, from a fit that is probably extrapolated, and which of two directions in rutile a field lowers more, in r²SCAN+rVV10, PBEsol and the LDA: 1 value is off by 39%, 54% and 17%, or with signs 39%, 54% and 17% (mark 30%); the sign is right in 1, 1 and 1 of 1 (mark 100%). That misses.", "Undoped oxides' soft modes at room temperature, in r²SCAN+rVV10, PBEsol and the LDA: 11 values are off by a mean 17%, 27% and 15%, or with signs −14%, −27% and −9% (mark 15%). That misses.", "Lattice constants from rutile to RuO₂, IrO₂ and SnO₂, in r²SCAN+rVV10, PBEsol and the LDA: 6 changes are off by 10%, 17% and 16% of their mean size (mark 20%); the sign is right in 6, 6 and 6 of 6 (mark 100%). That passes.", "Undoped oxides' lattice constants at room temperature, in r²SCAN+rVV10, PBEsol and the LDA: 12 values are off by a mean 0.2%, 0.3% and 1.2%, or with signs −0.2%, −0.3% and −1.2% (mark 0.5%). That passes.", "Undoped oxides' optical permittivity, which for the first method is PBEsol's on its structure, in r²SCAN+rVV10, PBEsol and the LDA: 7 values are off by a mean 15%, 16% and 15%, or with signs 15%, 16% and 15% (mark 10%). That misses.", "Undoped oxides' gaps, mostly optical ones, in HSE06, the dielectric-dependent hybrid, r²SCAN+rVV10, PBEsol and the LDA: 18 values are off by a mean 8%, 6%, 29%, 42% and 40%, or with signs −2.6%, 3.0%, −29%, −42% and −40% (mark 10%); 11 changes are off by 38%, 20%, 38%, 48% and 43% of their mean size (mark 50%); the sign is right in 10, 11, 10, 9 and 10 of 11 (mark 80%). That passes.", "Undoped rutile TiO₂ is much too soft here. Its permittivity in r²SCAN+rVV10 is about 270 along a and 440 along c, against a measured 90 and 167 at room temperature, and 115 and 251 at 4 K (Samara and Peercy). So it probably turns polar too readily with strain or dopants. In PBEsol even the stress-free crystal distorts, by its vibration at (½, ½, ¼), which the real one doesn't.", "A ferroelectric cell's permittivity is that of one frozen domain. So a dopant or strain that makes it more polar can lower it here, and yet raise it at room temperature, by bringing the Curie point nearer. No such permittivity has a check against measurements.", "A finer k-mesh moved a soft mode's force constant by up to 0.1 eV/Å² in rutile, anatase and SrTiO₃, which is about 3% of a permittivity of 100, and 30% of one of 1,000. Equivalent axes can differ by as much. Four cases were repeated whole on finer meshes, which moved their gaps by under 1%.", "In the first 63 repeats in Quantum ESPRESSO, with other potentials, PBEsol's 1/ε differed by a median 3%. Soft crystals differed more: KTaO₃'s permittivity was about 330 here and 2,500 there, and BaO's 109 and 75.", "The learned potential slightly favours polar forms. Of the first 135 cells that were searched again from another seed, two ended lower, by 1 and 4 meV per formula unit. "], "static_permittivity_normal_to_the_film": {"r²SCAN+rVV10": 246, "PBEsol": 360, "LDA": 243}, "static_permittivity_along_a_b_c": {"r²SCAN+rVV10": [169, 169, 336], "PBEsol": [185, 185, 530], "LDA": [161, 161, 350]}, "mean_static_permittivity": {"r²SCAN+rVV10": 224, "PBEsol": 300, "LDA": 224}, "principal_static_permittivities": {"r²SCAN+rVV10": [163, 174, 337], "PBEsol": [157, 211, 530], "LDA": [134, 186, 351]}, "optical_permittivity_along_a_b_c": {"PBEsol on the r²SCAN+rVV10 structure": [7.14, 7.14, 8.73], "PBEsol": [7.05, 7.05, 8.68], "LDA": [7.23, 7.23, 8.81]}, "normal to the film": {"static_permittivity's_numerical_range": {"r²SCAN+rVV10": [231, 267], "PBEsol": [324, 413], "LDA": [227, 264]}, "permittivity_between_fields_of_±1_MV_per_cm": {"r²SCAN+rVV10": 221, "PBEsol": 291, "LDA": 223}, "polarisation_gained_in_each_field_uC_per_cm2": {"r²SCAN+rVV10": [19.46, 19.46], "PBEsol": [25.65, 25.65], "LDA": [19.63, 19.63]}, "energy_stored_in_each_field_J_per_cm3": {"r²SCAN+rVV10": [9.23, 9.23], "PBEsol": [11.6, 11.6], "LDA": [9.35, 9.35]}}, "soft_mode_along_a_b_c_per_cm": {"r²SCAN+rVV10": [95, 95, 83], "PBEsol": [95, 95, 72], "LDA": [100, 100, 86]}, "its_share_of_the_ions'_permittivity": {"r²SCAN+rVV10": [0.25, 0.25, 0.33], "PBEsol": [0.21, 0.21, 0.46], "LDA": [0.21, 0.21, 0.42]}, "the_cell's_lowest_and_highest_optical_vibration_per_cm": {"PBEsol": [34, 787]}, "gap_eV": {"r²SCAN+rVV10": 2.25, "PBEsol": 1.9, "LDA": 1.86, "HSE06": 3.43, "dielectric-dependent hybrid": 3.06}, "dielectric-dependent_hybrid's_share_of_exact_exchange": 0.13, "space_group": {"r²SCAN+rVV10": "C2/c", "PBEsol": "C2/c", "LDA": "C2/c"}, "a_b_c_A": {"r²SCAN+rVV10": [4.619, 4.619, 2.943], "PBEsol": [4.625, 4.625, 2.932], "LDA": [4.588, 4.588, 2.909]}, "angles_deg": {"r²SCAN+rVV10": [90.2, 90.2, 90.8], "PBEsol": [90.2, 90.2, 90.8], "LDA": [90.2, 90.2, 90.7]}, "volume_per_formula_unit_A3": {"r²SCAN+rVV10": 31.38, "PBEsol": 31.36, "LDA": 30.61}, "mean_polar_shift_of_Ti_along_a_b_c_A": {"r²SCAN+rVV10": [0.0, 0.0, 0.0], "PBEsol": [0.0, 0.0, 0.0], "LDA": [0.0, 0.0, 0.0]}, "as_a_film": {"normal_along_a_b_c": [0.48, 0.48, 0.74], "electrode's_a_c_A": {"r²SCAN+rVV10": [4.848, 2.781], "PBEsol": [4.846, 2.773], "LDA": [4.814, 2.758]}, "strain_of_a_c_that_sets_the_plane_percent": {"r²SCAN+rVV10": [1.44, -1.44], "PBEsol": [1.37, -1.41], "LDA": [1.44, -1.38]}, "mean_stress_in_the_plane_GPa": {"r²SCAN+rVV10": 2.8, "PBEsol": 2.3, "LDA": 3.2}, "energy_over_the_stress-free_cell_meV_per_formula_unit": {"r²SCAN+rVV10": 7.2, "PBEsol": 5.1, "LDA": 8.2}}, "what_explains_them_in_r²SCAN+rVV10": {"by_element": {"Ti": {"mean_bond_A": 1.955, "shortest_bond_A": 1.883, "coordination": 5.9, "largest_shift_A": 0.11, "mean_PBEsol_born_charge_along_a_b_c_e": [6.05, 6.05, 7.58]}, "O": {"largest_shift_A": 0.0, "mean_PBEsol_born_charge_along_a_b_c_e": [-3.02, -3.02, -3.79]}}, "framework's_bonds": {"ideal": 48, "lost": 0, "new": 0}, "valence_edge": {"over_the_mean_potential_at_the_oxygen_cores_eV": 122.75, "elements'_shares": {"O": 0.96}}, "conduction_edge": {"over_the_mean_potential_at_the_oxygen_cores_eV": 125.0, "elements'_shares": {"Ti": 0.96}}}, "changes": {"from": "rutile TiO₂, as a (111) film at 0% biaxial strain", "1000 over the static permittivity normal to the film": {"r²SCAN+rVV10": 1.3, "PBEsol": 1.1, "LDA": 0.4, "methods_agree_on_the_sign": "yes"}, "1000 over the mean static permittivity": {"r²SCAN+rVV10": 1.4, "PBEsol": 1.2, "LDA": 0.4, "methods_agree_on_the_sign": "yes"}, "the permittivity between fields of ±1 MV/cm normal to the film": {"r²SCAN+rVV10": -33.0, "PBEsol": -44.0, "LDA": 3.0, "methods_agree_on_the_sign": "too close to tell"}, "the gap, in eV": {"r²SCAN+rVV10": 0.04, "PBEsol": 0.03, "LDA": 0.02, "HSE06": 0.03, "dielectric-dependent hybrid": 0.06, "methods_agree_on_the_sign": "too close to tell"}}, "r²SCAN+rVV10_structure": {"cell_A": [[4.587, 4.587, 0.068], [4.65, -4.65, 0.0], [-4.556, 0.094, -5.919]], "fractional_positions": {"Ti": "0.3750 0.8891 0.7500; 0.1250 0.6390 0.2500; 0.8750 0.3610 0.7500; 0.2500 0.2675 0.5000; 0.6250 0.1109 0.2500; 0.0000 0.0000 0.0000; 0.7500 0.7325 0.5000; 0.5000 0.5000 0.0000", "O": "0.3752 0.1805 0.7503; 0.3753 0.5708 0.7507; 0.0550 0.7507 0.5005; 0.4450 0.7502 0.4995; 0.1247 0.3200 0.2493; 0.1248 0.9303 0.2497; 0.1950 0.4997 0.9995; 0.8752 0.0697 0.7503; 0.8753 0.6800 0.7507; 0.5550 0.2498 0.5005; 0.9450 0.2493 0.4995; 0.6247 0.4292 0.2493; 0.3050 0.0001 0.0005; 0.6950 0.9999 0.9995; 0.6248 0.8195 0.2497; 0.8050 0.5003 0.0005"}}, "run_times": ["a search with the learned potential PET-MAD, 3 runs (12 to 24 atoms): 35 to 100 s each on 16 vCPUs (AMD EPYC).", "PBEsol relaxation in VASP, 7 runs (12 to 24 atoms): 153 to 577 s each on 16 vCPUs (AMD EPYC, Intel Xeon).", "PBEsol forces on displaced atoms in VASP, 12 runs (24 atoms): 512 to 931 s each on 16 vCPUs (AMD EPYC, Intel Xeon).", "r²SCAN+rVV10 relaxation in VASP, 3 runs (12 to 24 atoms): 631 to 1,492 s each on 16 vCPUs (AMD EPYC).", "PBEsol permittivity and Born charges by perturbation theory in VASP, 3 runs (24 atoms): 925 to 1,242 s each on 16 vCPUs (AMD EPYC, Intel Xeon).", "r²SCAN+rVV10 forces on displaced atoms in VASP, 6 runs (24 atoms): 602 to 919 s each on 16 vCPUs (AMD EPYC, Intel Xeon).", "r²SCAN+rVV10 relaxation under constant forces in VASP, 2 runs (24 atoms): 1,222 to 1,558 s each on 16 vCPUs (AMD EPYC).", "r²SCAN+rVV10 levels on a fine mesh in VASP (24 atoms): 587 s on 16 vCPUs (AMD EPYC).", "PBEsol relaxation under constant forces in VASP (24 atoms): 699 s on 16 vCPUs (AMD EPYC).", "PBEsol levels on a fine mesh in VASP, 3 runs (24 atoms): 230 to 295 s each on 16 vCPUs (AMD EPYC).", "LDA relaxation in VASP, 3 runs (12 to 24 atoms): 340 to 877 s each on 16 vCPUs (AMD EPYC).", "LDA forces on displaced atoms in VASP, 4 runs (24 atoms): 257 to 459 s each on 16 vCPUs (AMD EPYC, Intel Xeon).", "LDA permittivity and Born charges by perturbation theory in VASP (24 atoms): 797 s on 16 vCPUs (Intel Xeon).", "LDA relaxation under constant forces in VASP (24 atoms): 463 s on 16 vCPUs (AMD EPYC).", "LDA levels on a fine mesh in VASP (24 atoms): 286 s on 16 vCPUs (AMD EPYC).", "HSE06 single point in VASP, 2 runs (24 atoms): 667 to 701 s each on 32 vCPUs (AMD EPYC).", "dielectric-dependent hybrid single point in VASP (24 atoms): 776 s on 32 vCPUs (Intel Xeon)."]}